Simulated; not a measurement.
{"material": "amorphous C₇₃Si₂₇ at 2.755 g/cm³", "family": "covalent amorphous films", "design": {"base": "C", "second": "Si", "second_percent": 27, "third": null, "third_percent": 0, "fourth": null, "fourth_percent": 0, "packing": 97}, "nominal_atomic_percent": {"C": 73.0, "Si": 27.0}, "method": "One cell of this glass, which learned potentials quenched from the melt and DFT then relaxed. One cell's values scatter about the glass's. Springs hindered gas molecules from forming while it was hot, and where there is Si they also hinder any O from bonding to C or H. The density is an input. So fast a quench leaves far more dangling bonds than a real film has, and the composition may really crystallise or unmix. VASP then calculated the cells in r²SCAN+rVV10 at one k-point, without spin. A cell counts as relaxed if no force is over 0.15 eV/Å. A learned potential proposes how the ions follow a strain or a field, and directions in which it slides are pinned. That can leave one cell's modulus a fifth too high. The moduli are Voigt's averages, an upper bound. Neighbours are counted within 0.4 Å of the sum of their covalent radii but not across four-membered rings, and their means are over the atoms other than hydrogen. The mean bond length averages each kind of bond's median, and leaves out bonds to hydrogen. The formation energy is from the elements' crystals and molecules, whose runs had their own cutoff and k-meshes, with no correction. The electrons' responses are plain r²SCAN's. The spectrum is of independent electrons on a finer mesh, with the empty bands raised by HSE06's shift. The index is at 633 nm, from ε∞ in a finite field, with that spectrum's dispersion. A defect's absorption can pull a cell's index below √ε∞.", "check_against_measurements": {"summary": "Against measurements on deposited films, at their measured densities, this method's mean error, and its root-mean-square error in a change, were: Young's modulus 15% high and 31% (9 cases, and 4 with no value); index 31% high and 76% (10 cases, and 7 with no value); dielectric constant κ 4% low and 23% (13 cases, and 1 with no value). Over amorphous materials of all sorts, they were 1% high and 2% for 50 bond lengths, and 1% high and 13% for 53 coordination numbers. The index did no better than predicting no change. No formation energy or thermal conductivity was compared.", "properties": {"Young's modulus": {"bar": "missed, with an error in a change of 31%, against a bar of 22% and 143% for predicting no change", "least_change_taken_as_resolved": "37%"}, "dielectric constant κ": {"bar": "missed, with an error in a change of 23%, against a bar of 15% and 40% for predicting no change", "least_change_taken_as_resolved": "27%"}, "mean bond length": {"bar": "missed, with an error in a change of 2.7% among films, against a bar of 2% and 22% for predicting no change", "least_change_taken_as_resolved": "4%"}, "mean coordination number": {"bar": "missed, with an error in a change of 13% (15% among films), against a bar of 10% and 69% for predicting no change", "least_change_taken_as_resolved": "17%"}}, "failed": {"refractive index": "an error in a change of 76%, against a bar of 3.5% and 18% for predicting no change"}}, "atoms_in_the_cell": {"C": 73, "Si": 27}, "density_g_per_cm3": 2.755, "youngs_modulus_gpa": 308.549, "mean_coordination": 3.58, "mean_bond_length_angstrom": 1.735, "formation_energy_ev_per_atom": 0.456, "pressure_gpa": 1.861, "bulk_modulus_gpa": 190.304, "shear_modulus_gpa": 125.449, "hse06_gap_between_levels_at_gamma_ev": 0.415, "failures": ["It gave no response to a field. Its gap in r²SCAN is under 0.25 eV, which is too narrow for a finite field."], "structure_from_the_learned_potential": {"cubic_cell_side_angstrom": 9.952, "positions_angstrom": {"C": [[0.051, 0.616, 8.407], [0.065, 1.453, 5.61], [9.919, 2.977, 3.673], [0.116, 0.126, 5.924], [3.383, 2.315, 4.303], [8.153, 0.752, 2.89], [0.05, 3.265, 2.29], [4.859, 0.964, 0.544], [5.749, 3.187, 7.146], [4.191, 8.629, 1.318], [8.307, 4.475, 4.156], [1.818, 2.199, 6.798], [2.577, 7.472, 9.792], [4.965, 0.193, 6.928], [5.056, 2.179, 9.643], [6.043, 3.635, 4.718], [2.962, 7.709, 1.304], [1.926, 1.865, 9.437], [9.423, 2.252, 1.374], [4.041, 9.796, 0.407], [0.752, 4.406, 1.785], [0.56, 2.566, 6.376], [2.402, 8.677, 8.958], [4.168, 4.966, 8.484], [3.106, 2.866, 6.91], [2.916, 4.669, 5.448], [0.835, 9.843, 7.33], [8.086, 3.302, 6.141], [4.372, 3.872, 2.734], [8.102, 1.697, 1.851], [2.798, 1.031, 8.557], [7.647, 9.576, 7.84], [5.571, 6.459, 6.08], [9.539, 2.63, 9.805], [5.205, 3.36, 5.754], [2.086, 0.783, 7.207], [2.637, 2.256, 1.897], [3.68, 3.28, 5.513], [2.149, 0.951, 2.19], [7.79, 5.156, 3.057], [9.572, 3.746, 6.079], [5.606, 4.054, 3.404], [6.874, 1.857, 1.245], [5.87, 0.907, 1.508], [4.33, 4.739, 1.546], [9.741, 4.15, 4.589], [1.101, 5.251, 8.293], [7.091, 9.937, 3.306], [6.236, 5.752, 7.147], [0.836, 6.629, 5.495], [4.923, 7.882, 3.573], [9.479, 0.488, 3.53], [8.602, 0.297, 8.716], [7.45, 3.764, 5.011], [9.462, 9.363, 4.726], [7.213, 8.284, 7.72], [2.456, 2.733, 0.536], [7.242, 2.587, 7.137], [9.792, 1.728, 4.231], [1.529, 5.26, 2.6], [6.458, 4.881, 2.631], [3.401, 2.876, 2.984], [0.576, 1.689, 9.181], [5.729, 5.35, 1.408], [1.467, 8.458, 7.805], [6.528, 2.617, 0.025], [2.577, 0.242, 3.311], [4.994, 8.82, 2.535], [3.082, 9.786, 9.308], [3.138, 0.941, 4.419], [5.955, 9.881, 2.501], [3.704, 7.073, 3.721], [5.641, 4.635, 7.988]], "Si": [[6.738, 0.716, 6.619], [0.412, 0.542, 1.757], [3.873, 3.755, 0.035], [0.178, 7.716, 4.152], [2.225, 8.328, 3.113], [0.335, 4.395, 9.857], [1.366, 5.15, 4.429], [3.099, 6.07, 2.204], [6.363, 7.444, 4.665], [8.458, 5.839, 9.847], [3.823, 6.26, 5.425], [5.378, 8.221, 7.33], [7.954, 2.12, 8.878], [4.417, 1.867, 7.874], [7.549, 9.321, 4.965], [3.331, 9.932, 5.987], [2.694, 4.629, 7.4], [5.639, 7.168, 0.699], [8.22, 6.924, 3.088], [7.794, 7.747, 1.018], [7.841, 6.522, 7.719], [6.62, 4.511, 9.745], [4.188, 6.811, 8.887], [9.42, 9.061, 0.121], [0.899, 7.102, 9.037], [9.863, 5.567, 6.838], [2.264, 7.753, 6.224]]}}, "structure_relaxed_by_dft": {"cubic_cell_side_angstrom": 9.952, "positions_angstrom": {"C": [[9.943, 0.314, 8.659], [0.011, 1.434, 5.674], [9.902, 2.971, 3.715], [0.077, 0.087, 5.97], [3.385, 2.316, 4.312], [8.137, 0.746, 2.897], [0.008, 3.275, 2.335], [4.864, 0.97, 0.51], [5.72, 3.226, 7.124], [4.152, 8.674, 1.302], [8.301, 4.525, 4.158], [1.747, 2.163, 6.825], [2.676, 7.413, 9.731], [4.905, 0.16, 6.905], [5.053, 2.186, 9.643], [6.021, 3.679, 4.71], [3.016, 7.682, 1.249], [1.882, 1.808, 9.517], [9.388, 2.272, 1.42], [4.014, 9.807, 0.399], [0.715, 4.439, 1.789], [0.48, 2.555, 6.451], [2.415, 8.634, 8.934], [4.183, 4.967, 8.475], [3.059, 2.831, 6.894], [2.914, 4.664, 5.44], [0.799, 9.75, 7.372], [8.034, 3.377, 6.155], [4.403, 3.868, 2.713], [8.088, 1.701, 1.875], [2.755, 1.019, 8.587], [7.58, 9.667, 7.821], [5.57, 6.473, 6.033], [9.527, 2.603, 9.847], [5.162, 3.383, 5.742], [2.003, 0.754, 7.244], [2.638, 2.285, 1.918], [3.645, 3.271, 5.509], [2.151, 0.99, 2.22], [7.812, 5.201, 3.023], [9.538, 3.752, 6.094], [5.623, 4.067, 3.385], [6.876, 1.862, 1.228], [5.89, 0.885, 1.462], [4.353, 4.743, 1.531], [9.725, 4.148, 4.608], [1.121, 5.18, 8.261], [7.091, 9.884, 3.276], [6.237, 5.756, 7.135], [0.845, 6.624, 5.469], [4.964, 7.825, 3.507], [9.453, 0.488, 3.574], [8.527, 0.525, 8.409], [7.42, 3.857, 5.003], [9.435, 9.346, 4.749], [7.258, 8.323, 7.566], [2.406, 2.786, 0.56], [7.172, 2.681, 7.104], [9.756, 1.712, 4.29], [1.529, 5.258, 2.595], [6.482, 4.897, 2.61], [3.424, 2.885, 2.988], [0.552, 1.566, 9.344], [5.748, 5.374, 1.401], [1.48, 8.386, 7.791], [6.519, 2.647, 0.03], [2.606, 0.243, 3.309], [5.04, 8.757, 2.438], [3.038, 9.77, 9.314], [3.148, 0.937, 4.424], [5.982, 9.838, 2.439], [3.695, 7.083, 3.705], [5.637, 4.628, 7.971]], "Si": [[6.644, 0.752, 6.581], [0.443, 0.55, 1.782], [3.863, 3.752, 0.017], [0.176, 7.716, 4.127], [2.233, 8.322, 3.071], [0.362, 4.343, 9.853], [1.379, 5.136, 4.446], [3.122, 6.07, 2.184], [6.396, 7.386, 4.584], [8.487, 5.838, 9.747], [3.83, 6.266, 5.397], [5.395, 8.203, 7.29], [7.947, 2.204, 8.794], [4.374, 1.831, 7.876], [7.521, 9.302, 4.97], [3.277, 9.927, 5.993], [2.714, 4.607, 7.379], [5.75, 7.164, 0.679], [8.263, 6.983, 2.942], [7.933, 7.818, 0.829], [7.859, 6.557, 7.613], [6.619, 4.53, 9.718], [4.275, 6.814, 8.865], [9.867, 8.93, 0.154], [1.006, 6.956, 9.038], [9.859, 5.559, 6.816], [2.261, 7.705, 6.217]]}}, "run_times": ["melt and quenches on learned NEPs in LAMMPS, and an anneal on PET-MAD-S 1.6, 6 runs (100 atoms): 2,692 to 4,969 s each on 4 vCPUs (AMD EPYC, Intel Xeon).", "r²SCAN+rVV10 relaxation in VASP, 6 runs (100 atoms): 369 to 611 s each on 16 vCPUs (AMD EPYC, Intel Xeon).", "r²SCAN response to a field in VASP, with no result, 3 runs: 48 to 60 s each on 16 vCPUs (AMD EPYC).", "r²SCAN+rVV10 elastic constants in VASP, 6 runs (100 atoms): 459 to 1,256 s each on 16 vCPUs (AMD EPYC, Intel Xeon).", "HSE06 levels in VASP, 4 runs (100 atoms): 67 to 98 s each on 16 vCPUs (AMD EPYC, Intel Xeon).", "r²SCAN optical spectrum in VASP, 4 runs (100 atoms): 352 to 501 s each on 16 vCPUs (AMD EPYC).", "r²SCAN response to a field in VASP (100 atoms): 1,459 s on 16 vCPUs (AMD EPYC).", "r²SCAN+rVV10 force constants in VASP (100 atoms): 654 s on 16 vCPUs (AMD EPYC)."]}